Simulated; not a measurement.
{"fragment": "HfCpCl", "formula": "HfC5H5Cl", "abbreviations": {"Cp": "cyclopentadienyl, C5H5"}, "face": "HfN(100)", "about": "Part of a network of reactions for the thermal atomic layer deposition of HfN on itself. The slab was cut from the crystal at rev-vdW-DF2's lattice (a = 4.529 Å), and is 6.9 Å thick, with its lowest 50% of atoms held and Hf and N outermost. In rev-vdW-DF2 it had the lowest surface energy of 6 endings with the film's own formula, of 6 low-index faces that aren't polar, each in its smallest cell. In rev-vdW-DF2's tests of this slab with Cl, CO and an adatom, a finer k-mesh than the energies' moved an energy of adsorption by up to 0.02 eV (1.1%), a wider cell (where the site was the same) by 0.01 eV (0.6%), and more held layers by 0.07 eV (3.0%), where the percentages are of those energies' mean size. Its low work function can bring the program's warning of density in the vacuum, but 7.5 Å more vacuum moved the energies of NH₃, NH₂ and Br by at most 0.001 eV (0.1% of their binding). Vibrations are taken on a rigid slab, so by the reduced mass the stretch of a bond to one of its N, other than H's, can be a quarter or more too low.", "method": "Plane-wave PAW DFT. rev-vdW-DF2 made the structures and vibrations, from starts that learned potentials proposed, and r²SCAN+rVV10, optB88-vdW and RPBE are single points on those structures. optB88-vdW is close kin to rev-vdW-DF2, so their agreement shows little, and RPBE has no dispersion, so it binds large fragments too weakly. A star marks what is adsorbed. Each fragment is alone in its cell on a clean face, where a film that grows is crowded and rough. Energies are electronic, with no zero-point energy unless they say so. The slab is Hf40N40, with its lowest 40 atoms held, in a cell of 1.03 nm² by 25 Å, with a dipole correction. Its k-mesh is 2×2 shifted for structures and 3×3 for energies, which are extrapolated from a Gaussian smearing of 0.2 eV. Each energy had a search for lower electronic states. rev-vdW-DF2's also tested for a magnet, and the other methods have spin only where it found one. Free molecules and solids were relaxed in rev-vdW-DF2 too, in cells and meshes of their own, and each method has one cutoff for them and the slab. Atoms count as bonded within 1.22 times the sum of their covalent radii plus 0.1 Å, and hollows of different stacking aren't told apart. Wavenumbers are with the slab held still, so by the reduced mass the stretch of a bond to one of its atoms is too low, by up to about half where that atom is much the lighter.", "search": "The learned potential PET-MAD relaxed 112 starts, which were made by docking it at random sites. It then tried 96 changes to the lowest. Another learned potential relaxed 144 more starts. DFT relaxed 2 of the proposed structures.", "known_errors": ["Against 9 binding energies of H, O and small molecules on Ru, Rh and Ir, derived from measurements, the mean absolute error was 0.33 eV (29% of the mean size) in rev-vdW-DF2, 0.49 (43%) in r²SCAN+rVV10, 0.33 (29%) in optB88-vdW and 0.29 (25%) in RPBE. In rev-vdW-DF2, all of them were too strong. RPBE's error is mostly that of NH₃ and two alkanes, which it binds too weakly or not at all. In rev-vdW-DF2, 7 differences between them of over 0.2 eV (0.61 on average) were 25% off, and 100% had the right sign. So rev-vdW-DF2 missed our pass mark (0.2 eV and 25%, with differences under 50% off and 85% right in sign). Trends between faces are barely tested. No measured case had a halogen, a precursor or a large ligand, or was on Mo or a compound.", "In all 26 whole reactions that were checked against tabulated enthalpies (of metal halides, carbonyls and RuO₄), all four methods put the way from the gaseous precursor to the film too far uphill, by a mean 1.6 to 1.9 eV a molecule (47% to 57% of the mean size). Their spread doesn't show this error, and how it's shared among the steps is unknown.", "A random 75 early fragments were searched again, about three times as hard and from another seed. In rev-vdW-DF2 that found a state over 0.1 eV lower (3% of a mean formation energy) in 6 of them, by at most 0.8 eV. The larger ones among them had had about 50 to 65 starts on PET-MAD, where later ones have 112."], "first_starts_that_became_something_else_on_PET-MAD": {"HfH(cyclo[CCHCHCHCH])Cl*": 3, "Hf(Cp)* + Cl*": 1}, "formation_energy_eV": {"reaction": "Hf(solid) + 5 CH4(g) + HCl(g) → HfCpCl* + 8 H2(g)", "rev-vdW-DF2": 1.95, "r²SCAN+rVV10": 2.18, "optB88-vdW": 1.71, "RPBE": 3.84, "range": "2.13 eV, 88% of their mean size (0.47 eV without RPBE)", "signs": "agree"}, "in_rev-vdW-DF2": {"bonded": "Hf to 4 Hf and 1 N; C to 1 Hf; Cl to 1 Hf", "bonds_to_the_slab_Å": {"Hf1–N(s)": [2.12], "Hf1–Hf(s)": [3.12, 3.15, 3.15, 3.17], "C10–Hf(s)": [2.71], "Cl12–Hf(s)": [2.64]}, "own_bonds_Å": {"Hf1–C2": 2.46, "Hf1–C4": 2.54, "C2–C4": 1.42, "Hf1–C6": 2.54, "C4–C6": 1.42, "Hf1–C8": 2.46, "C6–C8": 1.42, "Hf1–C10": 2.41, "C2–C10": 1.44, "C8–C10": 1.44, "Hf1–Cl12": 2.47}, "bader_charge_e": -0.22, "bader_charges_e": {"Hf1": 1.24, "C2": -0.16, "C4": -0.14, "C6": -0.14, "C8": -0.16, "C10": -0.33, "Cl12": -0.73}, "work_function_eV": {"clean": 2.87, "with_it": 3.15}, "d_band_centre_of_the_bonded_atoms_when_clean_eV": 1.44, "largest_move_of_a_slab_atom_Å": 0.12, "wavenumbers_cm-1": "51 70 78 87 98 113 142 177 250 263 280 309 585 586 728 743 784 800 820 866 868 960 982 1034 1051 1092 1223 1311 1350 1398 1410 2938 3123 3135 3149 3152", "structure_Å": "Hf1 0.00 0.00 2.08; C2 0.23 -2.13 3.29; H3 1.04 -2.83 3.06; C4 0.23 -1.17 4.33; H5 1.07 -0.93 4.98; C6 -1.04 -0.53 4.34; H7 -1.33 0.29 5.00; C8 -1.84 -1.08 3.31; H9 -2.88 -0.84 3.10; C10 -1.05 -2.09 2.64; H11 -1.48 -2.93 2.07; Cl12 1.08 2.17 2.59; Hf(s) 1.05 2.10 -0.05; Hf(s) 2.10 -1.01 -0.04; Hf(s) -2.07 1.08 -0.04; Hf(s) -1.02 -2.03 -0.06; N(s) 0.02 0.05 -0.04"}, "run_times": ["a search for a fragment's poses with the learned potential PET-MAD (92 atoms): 488 s on 16 vCPUs (AMD EPYC).", "relaxations with a learned potential, and not DFT (92 atoms): 32 s on one shared H100.", "rev-vdW-DF2 relaxation of a slab, 3 runs (80 to 92 atoms): 41 to 472 s each on 16 vCPUs (AMD EPYC).", "rev-vdW-DF2 single point on a slab, with a search for lower electronic states, 3 runs (80 to 92 atoms): 50 to 1,366 s each on 16 vCPUs (AMD EPYC, Intel Xeon).", "r²SCAN+rVV10 single point on a slab, with a search for lower electronic states, 2 runs (80 to 92 atoms): 185 to 192 s each on 16 vCPUs (AMD EPYC).", "optB88-vdW single point on a slab, with a search for lower electronic states, 2 runs (80 to 92 atoms): 68 to 96 s each on 16 vCPUs (AMD EPYC).", "RPBE single point on a slab, with a search for lower electronic states, 2 runs (80 to 92 atoms): 60 to 63 s each on 16 vCPUs (AMD EPYC).", "rev-vdW-DF2 force constants of an adsorbate by finite differences in the DFT code, 2 runs (92 atoms): 784 to 2,651 s each on 16 vCPUs (AMD EPYC, Intel Xeon)."]}